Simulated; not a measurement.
{"formula": "Tl3PO3S", "space_group": "P6_3", "property": "relaxed structure and formation energy", "method": {"name": "r²SCAN+rVV10", "program": "our DFT code"}, "notes": ["The values with spin–orbit coupling rest on a further run, with no atom moved. All the others leave it out. In our tests on six compounds, our DFT code and VASP differed by 0.01 eV per atom on average in the coupling's effect on the formation energy.", "The hull is built from a list of measured and predicted phases of these elements, in the same method. Most of those were relaxed by a learned potential and then loosely by DFT, which in a few left the potential's cell as it was.", "Without spin–orbit coupling, which lowers free atoms of Tl, Pb, Bi and Po, the cohesive energy is too high.", "Our list of phases has no other structure of this formula, so none was compared.", "The gap in r²SCAN+rVV10 is typically 20 to 30% too narrow, by our tests.", "With spin–orbit coupling a gap in r²SCAN+rVV10 is usually too narrow, so it needn't be nearer the real one than the gap without."], "values": {"formation_energy_eV_per_atom": -1.371, "energy_above_hull_meV_per_atom": 44, "cohesive_energy_eV_per_atom": 4.15, "band_gap_eV": 2.68, "gap_is_direct": false, "least_direct_gap_eV": 2.85, "density_g_per_cm3": 6.93, "volume_Å3_per_atom": 21.7, "magnetic_order": "none", "formation_energy_with_spin_orbit_eV_per_atom": -1.316, "band_gap_with_spin_orbit_eV": 2.49, "least_direct_gap_with_spin_orbit_eV": 2.66, "dimensions_of_bonding": 3, "is_polar": true, "nearest_neighbours_Å": {"P–O": 1.53, "P–S": 2.08, "Tl–O": 2.52}, "neighbours": {"Tl": "2 O at 2.52 and 2.53 Å (86° apart) and 1 S at 2.92 Å [distorted TlO₂S trigonal pyramid]", "P": "3 O at 1.53 Å and 1 S at 2.08 Å", "O": "1 P at 1.53 Å and 2 Tl at 2.52 and 2.53 Å", "S": "1 P at 2.08 Å and 3 Tl at 2.92 Å"}, "shortest_distances_of_other_pairs_Å": {"Tl–Tl": 3.79}, "lowest_mixture_of_other_formulas": [{"formula": "TlPO3", "space_group": "P-42_1c", "share_of_atoms": 0.625, "formation_energy_eV_per_atom": -2.013, "structure_is_from": "the Materials Project"}, {"formula": "Tl2S", "space_group": "P3", "share_of_atoms": 0.375, "formation_energy_eV_per_atom": -0.418, "structure_is_from": "the Materials Project"}], "energy_above_that_mixture_meV_per_atom": 44}, "structure": {"cell": {"a": 8.413, "c": 5.664}, "sites": [["Tl", "6c", 0.07, 0.3277, 0], ["P", "2b", "1/3", "2/3", 0.6035], ["O", "6c", 0.1328, 0.5657, 0.6867], ["S", "2b", "1/3", "2/3", 0.2359]], "relaxed_in": "r²SCAN+rVV10", "before_relaxation": {"source": "a calculated one, made by putting other elements into a structure from the Materials Project or the Crystallography Open Database and relaxing it with the learned potential PET-OMat", "space_group": "P6_3", "cell": {"a": 9.147, "c": 5.872}, "sites": [["Tl", "6c", 0.0728, 0.3591, 0], ["P", "2b", "1/3", "2/3", 0.6117], ["O", "6c", 0.1476, 0.5861, 0.6945], ["S", "2b", "1/3", "2/3", 0.2549]]}}, "notes_on_the_results": {"notes": ["DFT reaches this structure both by itself and after a learned potential has taken the relaxation's first steps. No distortion of lower symmetry was looked for, except any that an order of spins or orbitals brings, so the crystal may be unstable against one.", "Through its 2 O and 1 S, Tl shares corners with 4 Tl (Tl–S/O–Tl 101 to 132°) and 3 P. Through its 3 O and 1 S, P shares corners with 9 Tl.", "The formation energy is relative to hcp Tl, black P (measured enthalpies usually start from red P or else from white P, which lies higher), O₂ molecules and orthorhombic S₈.", "No moments survive from a start with parallel spins.", "The band gap is indirect, from a point near k = (0, 0, 0.25) to Γ. At their nearest, the two edges' k-points lie 0.28 Å⁻¹ apart. The least direct gap lies at a point near k = (0, 0, 0.07). Here k is in the reciprocal axes of the conventional cell."], "on_the_method": {"known_error": "On compounds with a large volume per atom in our tests, it missed measured formation enthalpies by 0.06 eV per atom and volumes by 1.7% on average. Its competing phases and elements may have used any of our builds. Put on one zero, their energies agreed within 0.13 meV per atom in nine of ten, but about one magnetic run in fifty ended in another state."}}, "run_times": {"relaxation_and_ground_state": ["The learned potential PET-MAD, first guess at the structure, which DFT may not use (16 atoms): 12 s on 4 vCPUs (AMD EPYC).", "Our DFT code, r²SCAN+rVV10 single point, 3 runs (16 atoms, 36 k-points): from 18 s to 39 s (spin-polarised) on 4 vCPUs (Intel Xeon), summing to 89 s.", "Our DFT code, r²SCAN+rVV10 single point (16 atoms, 175 k-points): 5 s on 16 vCPUs (AMD EPYC).", "Our DFT code, r²SCAN+rVV10 relaxation, 3 runs (16 atoms, 36 k-points): from 8 s (2 steps) to 25 s (8 steps) on 16 vCPUs (Intel Xeon), summing to 45 s.", "Our DFT code, r²SCAN+rVV10 single point with band energies, 2 runs (16 atoms, 36 k-points): 10 s (bands at 30 k-points) and 20 s (bands at 54 k-points) on 16 vCPUs (Intel Xeon).", "Our DFT code, r²SCAN+rVV10 single point with band energies (16 atoms, 36 k-points, bands at 6 k-points): 16 s on 4 vCPUs (Intel Xeon).", "Our DFT code, r²SCAN+rVV10+SOC single point with band energies, 2 runs (16 atoms, 36 k-points): 23 s (bands at 10 k-points) and 25 s (with a search for the band edges over many further k-points) on 16 vCPUs (Intel Xeon).", "Together these used 42 vCPU-minutes."]}}